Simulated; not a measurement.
{"film": "amorphous Ga–Zn oxide (Ga:Zn = 1:2)", "defect": "one H in an oxygen vacancy", "method": "Plane-wave PAW DFT in VASP 6.6.1, with the potentials In_d, Ga_d_GW, Zn, O and H, at 450 eV, in a periodic amorphous cell of about 72 metal atoms, made self-consistent at the one k-point (¼, ¼, ¼). Each run begins with a rough one in PBEsol, which in a charged cell gives a BRMIX warning, as it starts from neutral atoms. Every run is a single point at a structure that r²SCAN relaxed in our DFT code, in a cell that a learned potential had quenched. A defect's structure is a minimum from a search about one site. It needn't be the lowest there, nor its charge the stable one. The cell has one defect for about 100 O, and a uniform background cancels any charge. Its O are matched to the perfect film's by the least movement, which also names any vacant site, and a distance from the defect is from the nearest of that site and its H. r²SCAN and LAK are meta-GGAs, and HSE06 is a screened hybrid. A hyperfine coupling, as ESR or ENDOR sees it, is between the cell's one unpaired electron and a nucleus, with the atoms at rest, scalar relativity and no spin–orbit coupling. It has an isotropic (Fermi contact) part and a dipolar one, and its principal values include both. The core's polarisation is included for O, and left out for the metals. The nuclear g-factors are 5.586 for ¹H, −0.758 for ¹⁷O, 1.231 for ¹¹⁵In, 1.344 for ⁶⁹Ga and 0.350 for ⁶⁷Zn, from PySCF's table. An atom's spin is that within its own sphere, so the atoms' spins add up to less than one, and H's small sphere holds only about 37% of a neutral H atom's. The spread is the share of the atoms over which the spin lies, by the participation ratio of their spins' sizes. The pattern's standard deviation is that in field of all the ESR lines together, resolved splittings included, from the couplings of all the cell's In, Ga and H, taken as those isotopes, over all directions, at a g of 2 and in a much greater field. It isn't one line's width, and where one nucleus gives most of it, ESR may see separate lines. In, Ga and Zn count as bonded to O within 2.65, 2.35 and 2.5 Å, and to H within 2.45, 2.2 and 2.25, and H to O within 1.3.", "film's_making": "The film is modelled by 7 cubic, periodic and stoichiometric cells of 156 atoms, with no surface and no hydrogen of their own. A learned potential cooled each from a melt, at 30 K/ps from 1,900 to 700 K, at no pressure. Most compositions were cooled more slowly, but those like this one then tend to crystallise. 1 more of this film's cells was dropped for beginning to crystallise. r²SCAN relaxed the cells to zero pressure, though a cube keeps a shear stress of about 1 GPa, and aged them: it put a vacancy (neutral, and +2) or a proton at each O, or a hydride beside each metal atom, relaxed, undid that and relaxed again, and kept any form that was over 0.04 eV lower with no O–O or metal–metal bond. A wider search can still find lower ones. A sputtered or ALD film isn't made so, and its structure may differ.", "known_errors": "Such a form is almost never the stable one, and many sites have none. Of about 2,100, 99% lay over the mean of the two neighbouring charges in HSE06, and a neutral H atom by 1.7 to 3.2 eV. In eight small radicals in r²SCAN, each element's largest principal values were on average within 3% of those of PySCF with all electrons. In another, whose spin lies in a p orbital of O, r²SCAN's isotropic part there was 50% too large, and HSE06's 4%. At a Zn with spin in its d shell, the core's term that is left out can exceed the isotropic coupling. In six defects' cells in r²SCAN, four k-points moved the largest isotropic coupling by at most 3%, though in three the gap closed, so a larger cell, which wasn't tried, might not hold the electron so. LAK's and HSE06's values are at r²SCAN's structure, and would differ at their own. No second code has repeated a film.", "lab_check": "Against the largest principal values at ten nuclei, of interstitial Zn in ZnSe, H in CaF₂, muonium in MgO and the radicals ZnH, GaO and InO, HSE06's median miss was 5%, with eight within 30%, which passes our bars of 15% and three quarters. r²SCAN's was 5%, and LAK's 6%. But the only Ga and In among them, in GaO and InO, were 46 and 68% too small in HSE06, 30 and 44% in r²SCAN, and 10 and 12% in LAK. We found no measured coupling of a vacancy, or in a film.", "series": "Hyperfine couplings: single H atoms in oxygen vacancies in amorphous Ga–Zn oxide (Ga:Zn = 1:2)", "cell": {"name": "cell 7, site 107, from a later search", "atoms_with_no_defect": "Ga24 Zn48 O84", "side_Å": 12.62, "film's_density_g/cm³": 5.14}, "charge": "0", "hydrogen_is": "H on metal", "metals_about_the_vacant_site_in_the_perfect_film": "GaZn3", "atoms_within_4_Å_of_the_defect_or_described_below,_by_their_numbers_in_this_cell,_xyz_in_Å": "the vacant site: -0.01 0.19 -0.30; H 155: 0.00 0.00 0.00; Ga 7: -1.44 0.45 0.59; Zn 55: 1.05 -1.47 0.24; O 149: -2.57 0.70 -0.90; Zn 36: -1.53 0.77 -2.54; O 90: -2.27 -1.03 1.35; O 102: 0.41 -2.57 -1.14; O 124: 1.60 1.07 2.10; O 126: -1.33 2.16 1.34; O 129: 2.87 -0.96 0.30; Zn 42: 0.70 2.64 1.44; O 117: 0.63 -2.29 1.99; O 81: -0.59 -0.74 -3.35; O 132: 0.03 1.96 -3.01; Zn 41: 1.38 -0.61 3.00; O 137: 1.39 3.32 -0.30; Ga 6: -0.76 -2.35 -2.53; Zn 58: 0.34 3.44 -1.84; Zn 32: -3.19 -1.78 -0.34; Zn 57: 1.92 1.46 -3.18; Zn 60: -1.34 -2.68 2.31; Zn 35: 3.89 -0.69 -3.53; Zn 48: -0.93 2.29 -4.72; Ga 12: 2.67 1.42 -5.93; O 134: 2.12 0.04 -4.68", "about_this_form": ["This form is a minimum in r²SCAN, but not in HSE06. Relaxing it in HSE06 in our DFT code led to another structure, with a move of 1.0 Å and a formation energy about 0.2 eV lower. All values here, HSE06's included, are at r²SCAN's structure.", "In r²SCAN this form's highest filled level lies over the conduction edge or within 0.3 eV of it, so in a larger cell the band may take its electrons."], "electrons": "one more than O²⁻, OH⁻, H⁻ and H₂ need", "spin's_spread": {"r²SCAN": 0.04, "LAK": 0.039, "HSE06": 0.033}, "atom_with_the_most_spin_in_its_sphere": {"r²SCAN": "Zn 57", "LAK": "Zn 57", "HSE06": "Zn 57"}, "nuclei,_which_are_any_H_and_the_atoms_with_the_most_spin_or_contact_density": [{"nucleus": "¹H of atom 155", "neighbours_(and_how_many_O_each_metal_has)": "Ga at 1.62 Å (3 O), Zn at 1.82 Å (3 O); nearest O at 2.81 and 2.84 Å", "spin_in_s,_p_and_d": {"r²SCAN": "0.001 0.000 0.000", "LAK": "0.001 0.000 0.000", "HSE06": "0.001 0.000 0.000"}, "isotropic_coupling_MHz": {"r²SCAN": 5.0, "LAK": 4.8, "HSE06": 3.6}, "principal_values_MHz": {"r²SCAN": [3.9, 4.0, 7.0], "LAK": [3.7, 3.8, 6.9], "HSE06": [2.4, 2.5, 5.8]}}, {"nucleus": "⁶⁷Zn of atom 57", "neighbours": "O at 1.97, 2.07 and 2.08 Å; nearest metal Ga at 2.85 Å", "from_the_defect_Å": 3.69, "in_the_perfect_film": "O at 1.92, 1.94, 2.01 and 2.10 Å; nearest metal Zn at 2.82 Å", "moved_from_there_Å": 3.41, "spin_in_s,_p_and_d": {"r²SCAN": "0.148 0.060 -0.012", "LAK": "0.158 0.064 -0.016", "HSE06": "0.158 0.058 -0.008"}, "isotropic_coupling_MHz": {"r²SCAN": 697, "LAK": 720, "HSE06": 723}, "principal_values_MHz": {"r²SCAN": [688, 689, 714], "LAK": [710, 710, 739], "HSE06": [714, 714, 741]}}, {"nucleus": "¹⁷O of atom 134", "neighbours_(and_how_many_O_each_metal_has)": "Ga at 1.93 Å (4 O), Ga at 1.93 Å (4 O), Zn at 2.08 Å (3 O), Zn at 2.23 Å (4 O)", "from_the_defect_Å": 4.88, "in_the_perfect_film": "Ga at 1.86 Å (4 O), Ga at 1.87 Å (4 O), Zn at 2.01 Å (4 O)", "moved_from_there_Å": 0.23, "spin_in_s,_p_and_d": {"r²SCAN": "0.011 0.034 0.000", "LAK": "0.010 0.037 0.000", "HSE06": "0.012 0.033 0.000"}, "isotropic_coupling_MHz": {"r²SCAN": -101, "LAK": -98, "HSE06": -110}, "principal_values_MHz": {"r²SCAN": [-94, -94, -114], "LAK": [-91, -91, -111], "HSE06": [-103, -103, -125]}}, {"nucleus": "¹⁷O of atom 132", "neighbours_(and_how_many_O_each_metal_has)": "Zn at 1.92 Å (4 O), Zn at 1.97 Å (3 O), Zn at 1.99 Å (4 O), Zn at 2.01 Å (4 O)", "from_the_defect_Å": 3.24, "in_the_perfect_film": "Zn at 1.85 Å (4 O), Zn at 1.88 Å (4 O), Zn at 1.89 Å (4 O)", "moved_from_there_Å": 0.14, "spin_in_s,_p_and_d": {"r²SCAN": "0.007 0.022 0.000", "LAK": "0.007 0.028 0.000", "HSE06": "0.008 0.022 0.000"}, "isotropic_coupling_MHz": {"r²SCAN": -68.5, "LAK": -66.3, "HSE06": -75.2}, "principal_values_MHz": {"r²SCAN": [-63.5, -64.0, -78.1], "LAK": [-60.9, -61.2, -76.8], "HSE06": [-69.8, -70.5, -85.2]}}, {"nucleus": "⁶⁷Zn of atom 35", "neighbours": "O at 1.92, 1.95, 2.04 and 2.23 Å; nearest metal Zn at 2.87 Å", "from_the_defect_Å": 5.14, "in_the_perfect_film": "O at 1.94, 1.97, 2.01 and 2.11 Å; nearest metal Zn at 2.88 Å", "moved_from_there_Å": 0.19, "spin_in_s,_p_and_d": {"r²SCAN": "0.008 0.006 0.004", "LAK": "0.007 0.006 0.005", "HSE06": "0.010 0.008 0.003"}, "isotropic_coupling_MHz": {"r²SCAN": 37.3, "LAK": 30.0, "HSE06": 41.9}, "principal_values_MHz": {"r²SCAN": [35.2, 35.8, 40.9], "LAK": [27.7, 28.4, 33.9], "HSE06": [39.6, 40.3, 45.7]}}, {"nucleus": "⁶⁷Zn of atom 48", "neighbours": "O at 1.92, 1.94, 1.99 and 2.05 Å; nearest metal Zn at 2.72 Å", "from_the_defect_Å": 4.99, "in_the_perfect_film": "O at 1.89, 1.95, 2.00 and 2.00 Å; nearest metal Zn at 2.98 Å", "moved_from_there_Å": 0.09, "spin_in_s,_p_and_d": {"r²SCAN": "0.004 0.001 0.001", "LAK": "0.004 0.001 0.001", "HSE06": "0.004 0.001 0.001"}, "isotropic_coupling_MHz": {"r²SCAN": 20.5, "LAK": 17.7, "HSE06": 17.9}, "principal_values_MHz": {"r²SCAN": [20.1, 20.3, 21.2], "LAK": [17.2, 17.4, 18.5], "HSE06": [17.5, 17.7, 18.6]}}, {"nucleus": "⁶⁹Ga of atom 12", "neighbours": "O at 1.80, 1.83, 1.88 and 1.93 Å; nearest metal Zn at 2.85 Å", "from_the_defect_Å": 6.35, "in_the_perfect_film": "O at 1.81, 1.84, 1.86 and 1.87 Å; nearest metal Zn at 3.10 Å", "moved_from_there_Å": 0.03, "spin_in_s,_p_and_d": {"r²SCAN": "0.004 0.000 0.001", "LAK": "0.003 0.000 0.001", "HSE06": "0.004 0.000 0.001"}, "isotropic_coupling_MHz": {"r²SCAN": 71.0, "LAK": 59.0, "HSE06": 69.9}, "principal_values_MHz": {"r²SCAN": [69.7, 71.1, 72.3], "LAK": [57.6, 59.1, 60.5], "HSE06": [68.5, 70.0, 71.3]}}], "ESR_pattern's_standard_deviation_mT": {"whole": {"r²SCAN": 4.6, "LAK": 3.7, "HSE06": 4.2}, "without_the_nucleus_that_adds_most": {"r²SCAN": 3.6, "LAK": 2.9, "HSE06": 3.2}}, "run_times": ["r²SCAN single point with spin, and hyperfine couplings, in VASP (156 atoms): 1,112 s on 16 vCPUs (Intel Xeon).", "LAK single point with spin, and hyperfine couplings, in VASP (156 atoms): 1,387 s on 16 vCPUs (Intel Xeon).", "HSE06 single point with spin, and hyperfine couplings, in VASP (156 atoms): 4,097 s on 32 vCPUs (AMD EPYC)."]}